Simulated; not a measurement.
{"formula": "Sr2CuO2Cl2", "space_group": "I4/mmm", "property": "permittivity and refractive index", "units": {}, "notes": ["The starting structure is a measured one from the Crystallography Open Database, with 7 atoms in the primitive cell.", "The ground states with a U are in r²SCAN+U (U = 3 eV on Cu).", "Each ground state has the lowest of a few collinear magnetic orders, which needn't be the real crystal's.", "A method without structure_from relaxed the crystal itself. Its time sums all of its runs on this crystal, with any search of magnetic orders. A method with structure_from starts from that ground state, whose runs its time leaves out, and so does one with relaxed_again_from, which then relaxes the crystal by its own method. Runs on elements and free atoms, which many crystals share, are mostly left out too. Machines differ, so like runs' times can differ severalfold. K-points are counted before symmetry."], "calculated": {"meta-GGAs": [{"method": "r²SCAN with independent particles and r²SCAN's gap", "program": "our DFT code", "structure_from": "r²SCAN", "calculation": "an absorption spectrum", "magnetic_order_of_its_ground_state": "antiferromagnetic", "qualified_as": {"electronic permittivity": "a mean over directions", "refractive index": "at long wavelengths; a mean over directions", "birefringence": "at long wavelengths; in size"}, "values": {"electronic permittivity": 5.4, "refractive index": 2.32, "birefringence": 0.566}, "vCPU_hours": 1.6, "longest_run": "Our DFT code, r²SCAN single point with independent-particle optics (14 atoms, 200 k-points, 70 empty bands, spin-polarised): 5.5 min on 16 vCPUs (AMD EPYC)"}, {"method": "r²SCAN+D3, with HSE06's ε∞", "program": "our DFT code", "structure_from": "r²SCAN+D3", "calculation": "the dielectric response", "magnetic_order_of_its_ground_state": "antiferromagnetic", "values": {"static permittivity": 9.31}, "details": {"static permittivity": "a mean over directions, with 9.12 along a and 9.69 along c of the calculated I4/mmm cell"}, "vCPU_hours": 13, "longest_run": "Our DFT code, r²SCAN+D3 finite-difference Γ-point phonons with their ground state (14 atoms, 120 k-points, spin-polarised): 13 min on 16 vCPUs (Intel Xeon)", "time_is_shared_with": ["HSE06"]}, {"method": "r²SCAN+D4, with HSE06's ε∞", "program": "our DFT code", "structure_from": "r²SCAN+D4", "calculation": "the dielectric response", "magnetic_order_of_its_ground_state": "antiferromagnetic", "values": {"static permittivity": 9.44}, "details": {"static permittivity": "a mean over directions, with 9.23 along a and 9.87 along c of the calculated I4/mmm cell"}, "vCPU_hours": 11, "longest_run": "Our DFT code, r²SCAN+D4 finite-difference Γ-point phonons with their ground state (14 atoms, 120 k-points, spin-polarised): 7.1 min on 16 vCPUs (AMD EPYC)", "time_is_shared_with": ["HSE06"]}, {"method": "r²SCAN+rVV10, with HSE06's ε∞", "program": "our DFT code", "structure_from": "r²SCAN+rVV10", "calculation": "the dielectric response", "magnetic_order_of_its_ground_state": "antiferromagnetic", "values": {"static permittivity": 9.24}, "details": {"static permittivity": "a mean over directions, with 9.05 along a and 9.61 along c of the calculated I4/mmm cell"}, "vCPU_hours": 17, "longest_run": "Our DFT code, r²SCAN+rVV10 finite-difference Γ-point phonons with their ground state (14 atoms, 120 k-points, spin-polarised): 26 min on 16 vCPUs (Intel Xeon)", "time_is_shared_with": ["HSE06"]}, {"method": "r²SCAN, with HSE06's ε∞", "program": "our DFT code", "structure_from": "r²SCAN", "calculation": "the dielectric response", "magnetic_order_of_its_ground_state": "antiferromagnetic", "values": {"static permittivity": 9.59}, "details": {"static permittivity": "a mean over directions, with 9.35 along a and 10.1 along c of the calculated I4/mmm cell"}, "vCPU_hours": 11, "longest_run": "Our DFT code, r²SCAN finite-difference Γ-point phonons with their ground state (14 atoms, 120 k-points, spin-polarised): 7.2 min on 16 vCPUs (AMD EPYC)", "time_is_shared_with": ["HSE06"]}], "functionals with a Hubbard U": [{"method": "r²SCAN+U, with HSE06's ε∞", "program": "our DFT code", "structure_from": "r²SCAN+U", "calculation": "the dielectric response", "magnetic_order_of_its_ground_state": "antiferromagnetic", "values": {"static permittivity": 9.65}, "details": {"static permittivity": "a mean over directions, with 9.4 along a and 10.1 along c of the calculated I4/mmm cell"}, "vCPU_hours": 8.5, "longest_run": "Our DFT code, r²SCAN+U finite-difference Γ-point phonons with their ground state (14 atoms, 75 k-points, spin-polarised): 8.1 min on 16 vCPUs (AMD EPYC)", "time_is_shared_with": ["HSE06"]}], "hybrid functionals": [{"method": "B3LYP", "program": "our DFT code", "structure_from": "B3LYP", "calculation": "the dielectric response", "magnetic_order_of_its_ground_state": "antiferromagnetic", "qualified_as": {"refractive index": "of the electrons alone, at long wavelengths", "birefringence": "of the electrons alone, at long wavelengths; in size"}, "values": {"static permittivity": 10.6, "electronic permittivity": 3.8, "refractive index": 1.95, "birefringence": 0.237}, "details": {"static permittivity": "a mean over directions, with 10.7 along a and 10.2 along c of the calculated I4/mmm cell", "electronic permittivity": "a mean over directions, with 4.1 along a and 3.2 along c of the calculated I4/mmm cell", "refractive index": "a mean over directions, with 2.03 along a and 1.79 along c of the calculated I4/mmm cell"}, "vCPU_hours": 10, "longest_run": "Our DFT code, B3LYP DFPT Γ-point phonons with their ground state (14 atoms, 15 k-points, spin-polarised): 11 min on 32 vCPUs (AMD EPYC)"}, {"method": "HSE06", "program": "our DFT code", "structure_from": "r²SCAN", "calculation": "the dielectric response", "magnetic_order_of_its_ground_state": "antiferromagnetic", "qualified_as": {"electronic permittivity": "on the structure from r²SCAN", "refractive index": "on the structure from r²SCAN, of the electrons alone, at long wavelengths", "birefringence": "on the structure from r²SCAN, of the electrons alone, at long wavelengths; in size"}, "values": {"electronic permittivity": 3.74, "refractive index": 1.93, "birefringence": 0.141}, "details": {"electronic permittivity": "a mean over directions, with 3.92 along a and 3.38 along c of the calculated I4/mmm cell", "refractive index": "a mean over directions, with 1.98 along a and 1.84 along c of the calculated I4/mmm cell"}, "vCPU_hours": 3.0, "longest_run": "Our DFT code, HSE06 DFPT permittivity and Born charges with their ground state (14 atoms, 36 k-points, spin-polarised): 5.5 min on 32 vCPUs (AMD EPYC)", "time_is_shared_with": ["r²SCAN, with HSE06's ε∞"]}, {"method": "HSE06", "program": "our DFT code", "structure_from": "HSE06", "calculation": "the dielectric response", "magnetic_order_of_its_ground_state": "antiferromagnetic", "qualified_as": {"refractive index": "of the electrons alone, at long wavelengths", "birefringence": "of the electrons alone, at long wavelengths; in size"}, "values": {"static permittivity": 10.0, "electronic permittivity": 3.7, "refractive index": 1.92, "birefringence": 0.147}, "details": {"static permittivity": "a mean over directions, with 9.79 along a and 10.4 along c of the calculated I4/mmm cell", "electronic permittivity": "a mean over directions, with 3.88 along a and 3.32 along c of the calculated I4/mmm cell", "refractive index": "a mean over directions, with 1.97 along a and 1.82 along c of the calculated I4/mmm cell"}, "vCPU_hours": 13, "longest_run": "Our DFT code, HSE06 DFPT Γ-point phonons with their ground state (14 atoms, 3×3×3 k-mesh, spin-polarised): 18 min on 32 vCPUs (AMD EPYC)"}, {"method": "HSE06", "program": "our DFT code", "structure_from": "r²SCAN+rVV10", "calculation": "the dielectric response", "magnetic_order_of_its_ground_state": "antiferromagnetic", "qualified_as": {"electronic permittivity": "on the structure from r²SCAN+rVV10", "refractive index": "on the structure from r²SCAN+rVV10, of the electrons alone, at long wavelengths", "birefringence": "on the structure from r²SCAN+rVV10, of the electrons alone, at long wavelengths; in size"}, "values": {"electronic permittivity": 3.78, "refractive index": 1.94, "birefringence": 0.135}, "details": {"electronic permittivity": "a mean over directions, with 3.95 along a and 3.44 along c of the calculated I4/mmm cell", "refractive index": "a mean over directions, with 1.99 along a and 1.85 along c of the calculated I4/mmm cell"}, "vCPU_hours": 3.0, "longest_run": "Our DFT code, HSE06 DFPT permittivity and Born charges with their ground state (14 atoms, 36 k-points, spin-polarised): 5.4 min on 32 vCPUs (AMD EPYC)", "time_is_shared_with": ["r²SCAN+rVV10, with HSE06's ε∞"]}, {"method": "HSE06", "program": "our DFT code", "structure_from": "r²SCAN+D3", "calculation": "the dielectric response", "magnetic_order_of_its_ground_state": "antiferromagnetic", "qualified_as": {"electronic permittivity": "on the structure from r²SCAN+D3", "refractive index": "on the structure from r²SCAN+D3, of the electrons alone, at long wavelengths", "birefringence": "on the structure from r²SCAN+D3, of the electrons alone, at long wavelengths; in size"}, "values": {"electronic permittivity": 3.78, "refractive index": 1.94, "birefringence": 0.135}, "details": {"electronic permittivity": "a mean over directions, with 3.96 along a and 3.44 along c of the calculated I4/mmm cell", "refractive index": "a mean over directions, with 1.99 along a and 1.85 along c of the calculated I4/mmm cell"}, "vCPU_hours": 3.5, "longest_run": "Our DFT code, HSE06 DFPT permittivity and Born charges with their ground state (14 atoms, 36 k-points, spin-polarised): 6.5 min on 32 vCPUs (AMD EPYC)", "time_is_shared_with": ["r²SCAN+D3, with HSE06's ε∞"]}, {"method": "HSE06", "program": "our DFT code", "structure_from": "r²SCAN+D4", "calculation": "the dielectric response", "magnetic_order_of_its_ground_state": "antiferromagnetic", "qualified_as": {"electronic permittivity": "on the structure from r²SCAN+D4", "refractive index": "on the structure from r²SCAN+D4, of the electrons alone, at long wavelengths", "birefringence": "on the structure from r²SCAN+D4, of the electrons alone, at long wavelengths; in size"}, "values": {"electronic permittivity": 3.77, "refractive index": 1.94, "birefringence": 0.137}, "details": {"electronic permittivity": "a mean over directions, with 3.94 along a and 3.42 along c of the calculated I4/mmm cell", "refractive index": "a mean over directions, with 1.99 along a and 1.85 along c of the calculated I4/mmm cell"}, "vCPU_hours": 3.0, "longest_run": "Our DFT code, HSE06 DFPT permittivity and Born charges with their ground state (14 atoms, 36 k-points, spin-polarised): 5.4 min on 32 vCPUs (AMD EPYC)", "time_is_shared_with": ["r²SCAN+D4, with HSE06's ε∞"]}, {"method": "HSE06", "program": "our DFT code", "structure_from": "r²SCAN+U", "calculation": "the dielectric response", "magnetic_order_of_its_ground_state": "antiferromagnetic", "qualified_as": {"electronic permittivity": "on the structure from r²SCAN+U", "refractive index": "on the structure from r²SCAN+U, of the electrons alone, at long wavelengths", "birefringence": "on the structure from r²SCAN+U, of the electrons alone, at long wavelengths; in size"}, "values": {"electronic permittivity": 3.74, "refractive index": 1.93, "birefringence": 0.142}, "details": {"electronic permittivity": "a mean over directions, with 3.92 along a and 3.38 along c of the calculated I4/mmm cell", "refractive index": "a mean over directions, with 1.98 along a and 1.84 along c of the calculated I4/mmm cell"}, "vCPU_hours": 3.8, "longest_run": "Our DFT code, HSE06 DFPT permittivity and Born charges with their ground state (14 atoms, 24 k-points, spin-polarised): 6.7 min on 32 vCPUs (Intel Xeon)", "time_is_shared_with": ["r²SCAN+U, with HSE06's ε∞"]}, {"method": "HSE06+D3", "program": "our DFT code", "structure_from": "HSE06+D3", "calculation": "the dielectric response", "magnetic_order_of_its_ground_state": "antiferromagnetic", "qualified_as": {"refractive index": "of the electrons alone, at long wavelengths", "birefringence": "of the electrons alone, at long wavelengths; in size"}, "values": {"static permittivity": 9.33, "electronic permittivity": 3.82, "refractive index": 1.96, "birefringence": 0.129}, "details": {"static permittivity": "a mean over directions, with 9.16 along a and 9.66 along c of the calculated I4/mmm cell", "electronic permittivity": "a mean over directions, with 3.99 along a and 3.49 along c of the calculated I4/mmm cell", "refractive index": "a mean over directions, with 2 along a and 1.87 along c of the calculated I4/mmm cell"}, "vCPU_hours": 13, "longest_run": "Our DFT code, HSE06+D3 DFPT Γ-point phonons with their ground state (14 atoms, 3×3×3 k-mesh, spin-polarised): 18 min on 32 vCPUs (Intel Xeon)"}, {"method": "HSEsol", "program": "our DFT code", "structure_from": "HSEsol", "calculation": "the dielectric response", "magnetic_order_of_its_ground_state": "antiferromagnetic", "qualified_as": {"refractive index": "of the electrons alone, at long wavelengths", "birefringence": "of the electrons alone, at long wavelengths; in size"}, "values": {"static permittivity": 9.64, "electronic permittivity": 3.86, "refractive index": 1.97, "birefringence": 0.144}, "details": {"static permittivity": "a mean over directions, with 9.33 along a and 10.3 along c of the calculated I4/mmm cell", "electronic permittivity": "a mean over directions, with 4.05 along a and 3.49 along c of the calculated I4/mmm cell", "refractive index": "a mean over directions, with 2.01 along a and 1.87 along c of the calculated I4/mmm cell"}, "vCPU_hours": 13, "longest_run": "Our DFT code, HSEsol DFPT Γ-point phonons with their ground state (14 atoms, 3×3×3 k-mesh, spin-polarised): 14 min on 32 vCPUs (AMD EPYC)"}, {"method": "PBE0", "program": "our DFT code", "structure_from": "PBE0", "calculation": "the dielectric response", "magnetic_order_of_its_ground_state": "antiferromagnetic", "qualified_as": {"refractive index": "of the electrons alone, at long wavelengths", "birefringence": "of the electrons alone, at long wavelengths; in size"}, "values": {"static permittivity": 9.93, "electronic permittivity": 3.68, "refractive index": 1.92, "birefringence": 0.139}, "details": {"static permittivity": "a mean over directions, with 9.69 along a and 10.4 along c of the calculated I4/mmm cell", "electronic permittivity": "a mean over directions, with 3.85 along a and 3.33 along c of the calculated I4/mmm cell", "refractive index": "a mean over directions, with 1.96 along a and 1.82 along c of the calculated I4/mmm cell"}, "vCPU_hours": 10, "longest_run": "Our DFT code, PBE0 DFPT Γ-point phonons with their ground state (14 atoms, 3×3×3 k-mesh, spin-polarised): 14 min on 32 vCPUs (AMD EPYC)"}, {"method": "r²SCAN with independent particles and HSE06's gap", "program": "our DFT code", "structure_from": "r²SCAN", "calculation": "an absorption spectrum", "magnetic_order_of_its_ground_state": "antiferromagnetic", "qualified_as": {"electronic permittivity": "a mean over directions"}, "values": {"electronic permittivity": 3.87}, "vCPU_hours": 1.4, "longest_run": "Our DFT code, r²SCAN single point with independent-particle optics (14 atoms, 200 k-points, 70 empty bands, spin-polarised): 4.5 min on 16 vCPUs (AMD EPYC)", "time_is_shared_with": ["r²SCAN with independent particles and HSE06's gap, at 589 nm", "r²SCAN with independent particles and HSE06's gap, at long wavelengths"]}, {"method": "r²SCAN with independent particles and HSE06's gap, at 589 nm", "program": "our DFT code", "structure_from": "r²SCAN", "calculation": "an absorption spectrum", "magnetic_order_of_its_ground_state": "antiferromagnetic", "qualified_as": {"refractive index": "a mean over directions", "birefringence": "in size"}, "values": {"refractive index": 2.06, "birefringence": 0.356}, "vCPU_hours": 1.4, "longest_run": "Our DFT code, r²SCAN single point with independent-particle optics (14 atoms, 200 k-points, 70 empty bands, spin-polarised): 4.5 min on 16 vCPUs (AMD EPYC)", "time_is_shared_with": ["r²SCAN with independent particles and HSE06's gap", "r²SCAN with independent particles and HSE06's gap, at long wavelengths"]}, {"method": "r²SCAN with independent particles and HSE06's gap, at long wavelengths", "program": "our DFT code", "structure_from": "r²SCAN", "calculation": "an absorption spectrum", "magnetic_order_of_its_ground_state": "antiferromagnetic", "qualified_as": {"refractive index": "a mean over directions", "birefringence": "in size"}, "values": {"refractive index": 1.97, "birefringence": 0.254}, "vCPU_hours": 1.4, "longest_run": "Our DFT code, r²SCAN single point with independent-particle optics (14 atoms, 200 k-points, 70 empty bands, spin-polarised): 4.5 min on 16 vCPUs (AMD EPYC)", "time_is_shared_with": ["r²SCAN with independent particles and HSE06's gap", "r²SCAN with independent particles and HSE06's gap, at 589 nm"]}], "GW and the Bethe–Salpeter equation": [{"method": "r²SCAN with independent particles and G₀W₀'s gap", "program": "Our DFT code; VASP 6.6.1", "structure_from": "r²SCAN", "calculation": "an absorption spectrum", "magnetic_order_of_its_ground_state": "antiferromagnetic", "qualified_as": {"electronic permittivity": "a mean over directions"}, "values": {"electronic permittivity": 4.48}}, {"method": "r²SCAN with independent particles and G₀W₀'s gap, at 589 nm", "program": "Our DFT code; VASP 6.6.1", "structure_from": "r²SCAN", "calculation": "an absorption spectrum", "magnetic_order_of_its_ground_state": "antiferromagnetic", "qualified_as": {"refractive index": "a mean over directions", "birefringence": "in size"}, "notes": ["A shift to G₀W₀'s gap, with no excitons to draw the absorption back down, tends to make the index and its dispersion too low, most where the gap is wide."], "values": {"refractive index": 2.77, "birefringence": 1.22}}, {"method": "r²SCAN with independent particles and G₀W₀'s gap, at long wavelengths", "program": "Our DFT code; VASP 6.6.1", "structure_from": "r²SCAN", "calculation": "an absorption spectrum", "magnetic_order_of_its_ground_state": "antiferromagnetic", "qualified_as": {"refractive index": "a mean over directions", "birefringence": "in size"}, "notes": ["A shift to G₀W₀'s gap, with no excitons to draw the absorption back down, tends to make the index and its dispersion too low, most where the gap is wide."], "values": {"refractive index": 2.12, "birefringence": 0.368}}]}, "without_a_value": [{"methods": ["the dielectric response, on r²SCANh in our DFT code"], "why": "It ran, and gave no value of this that we count. Its report says: A magnet's response isn't set up here in r²SCANh."}, {"methods": ["the dielectric response, on r²SCAN0 in our DFT code"], "why": "It ran, and gave no value of this that we count. Its report says: A magnet's response isn't set up here in r²SCAN0."}, {"methods": ["the dielectric response, on LDA in our DFT code"], "why": "Our set-up doesn't run it: A permittivity needs an insulator, and this crystal has no gap, or almost none. That goes by its ground state in LDA, and not by the real crystal."}, {"methods": ["the dielectric response, on PBEsol in our DFT code"], "why": "Our set-up doesn't run it: A permittivity needs an insulator, and this crystal has no gap, or almost none. That goes by its ground state in PBEsol, and not by the real crystal."}, {"methods": ["the dielectric response, on RPBE in our DFT code"], "why": "Our set-up doesn't run it: A permittivity needs an insulator, and this crystal has no gap, or almost none. That goes by its ground state in RPBE, and not by the real crystal."}, {"methods": ["the dielectric response, on revPBE in our DFT code"], "why": "Our set-up doesn't run it: A permittivity needs an insulator, and this crystal has no gap, or almost none. That goes by its ground state in revPBE, and not by the real crystal."}, {"methods": ["the dielectric response, on BLYP in our DFT code"], "why": "Our set-up doesn't run it: A permittivity needs an insulator, and this crystal has no gap, or almost none. That goes by its ground state in BLYP, and not by the real crystal."}, {"methods": ["the dielectric response, on revPBE+D3 in our DFT code"], "why": "Our set-up doesn't run it: A permittivity needs an insulator, and this crystal has no gap, or almost none. That goes by its ground state in revPBE+D3, and not by the real crystal."}, {"methods": ["the dielectric response, on PBE in our DFT code"], "why": "Our set-up doesn't run it: A permittivity needs an insulator, and this crystal has no gap, or almost none. That goes by its ground state in PBE, and not by the real crystal."}, {"methods": ["the dielectric response, on PBE+D3 in our DFT code"], "why": "Our set-up doesn't run it: A permittivity needs an insulator, and this crystal has no gap, or almost none. That goes by its ground state in PBE+D3, and not by the real crystal."}, {"methods": ["the electrons' response (functional: pbesol), on r²SCAN in our DFT code"], "why": "It ran, and gave no value of this that we count. Its report says: Electronic permittivity: no result. In PBEsol this magnet came out with no gap, or almost none. Its states weren't searched in that functional, so that needn't be the lowest."}, {"methods": ["the electrons' response (functional: r2scan), on r²SCAN in our DFT code"], "why": "Our set-up doesn't run it: The response to a field isn't set up here in r²SCAN for a magnet."}]}